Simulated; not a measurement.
{"property": "migration barrier of a dopant or an impurity", "host": "TiO2", "host_structure": "rutile", "guest": "Cl", "defect": "interstitial Cl", "charge": 1, "unpaired_electrons": 0, "choice_of_charge": "A rough first look in r²SCAN tried the charges +1 and −1. This one was taken as the lowest of those over part of the gap. It needn't be the stable one at a given Fermi level.", "definition": "The highest point of the lowest path that was found on which the guest can travel without end in at least one direction, counted from the defect's lowest form (a form is a relaxed local minimum), at a fixed charge and spin. As for diffusion in equilibrium, the path needn't pass through that form, though a guest that starts there has to get out of it first. The guest may take a host atom's site while that atom stays beside it (within 3.3 Å for the lowest form, unless the path has a lower one, and about 4.5 Å on the way, or 0.3 Å more in the larger cell). It leaves out the energy to form the defect, and any trapping at others.", "method": "Plane-wave PAW DFT in our DFT code, on the host's r²SCAN lattice, with the supercell fixed and all atoms free. Forms were relaxed from many starts and joined by climbing-image elastic bands, in r²SCAN at 420 eV, in 72 sites with one mean-value k-point. The search then went on from its low forms and hops in 270 sites with one mean-value k-point. In all it took 145 relaxations and 141 bands in r²SCAN. r²SCAN's barrier is from single points on the deciding structures, at 520 eV with 2×2×2 k-points. HSE06's adds to each of those the change from r²SCAN to HSE06 in the 72-site cell, where both relaxed the forms and the bands. HSE06 had no search of its own. The barrier has no spin polarisation. Single points at 420 eV, with the searches' k-points, then tested the lowest form and the highest saddle against r²SCAN's triplet and, if that lay under 2.5 eV above, against a start with opposite spins. Warnings about magnetism can come from those. A charged cell has a uniform background, and no correction, which would nearly cancel in a barrier. There is no zero-point, thermal, spin–orbit or added dispersion term.", "known_errors": "Against measured barriers of interstitials, r²SCAN missed 13 in covalent semiconductors, mostly silicon, by 0.11 eV on average (at worst 0.75 too low); 5 of H, Li and He in TiO₂, SnO₂ and In₂O₃ by 0.42 eV on average (at worst 1.15 too low); and 10 loosely measured ones, most in nitrides, by 0.43 eV on average (at worst 1.15 too low). HSE06 did about as well. None was of a halogen or in HfO₂, ZrO₂ or Al₂O₃, and a measured barrier can include trapping or be along a harder direction. The search can miss a lower form or path. A second one, with other random starts and twice the effort, moved 3 of 97 barriers by over 0.1 eV. VASP, on the same structures, came within 0.02 eV of 18 r²SCAN barriers of closed-shell defects in hosts with a gap, on average, and 0.11 at worst.", "migration_barrier_eV": {"r2SCAN": 1.0, "HSE06": 0.95}, "r2SCAN_barrier_is_for_travel": "along [0 0 1]", "directions": {"about": "These are r²SCAN's as relaxed, and those by extent count from form A. Directions and planes are in the conventional cell, and stand for their equivalents, which together may span more dimensions than one path does. All but the lowest had a lighter search, and so are upper bounds.", "r2SCAN_barriers_by_extent_of_travel_eV": {"along [0 0 1]": 1.0, "within the (1 -1 0) plane": 1.1, "in all three dimensions": 1.12}, "if_it_never_rests_on_a_host_site": {"r2SCAN_barrier_eV": 0.48, "from_a_form_whose_r2SCAN_energy_is_eV": 0.52, "which_is": "Cl between the sites, with a displaced Ti atom 2.9 Å from it. Nearest to the guest are 1 O at 1.71 Å and 1 O at 2.01 Å."}}, "path": {"about": "Structures and energies here are r²SCAN's as relaxed, before the final single points, and energies count from form A. A letter stands for all of a form's copies by symmetry, and a hop may be taken either way. Up to five of the lowest forms are listed, with those on the path. Other atoms than those named may lie well off their sites.", "forms": {"A": {"r2SCAN_energy_eV": 0.0, "is": "Cl on a site of O, with a displaced O atom 2.6 Å from it. Nearest to the guest are 3 Ti at 2.32 to 2.38 Å and 7 O at 2.65 to 2.88 Å."}, "B": {"r2SCAN_energy_eV": 0.07, "is": "Cl on a site of O, with a displaced O atom 3.3 Å from it. Nearest to the guest are 3 Ti at 2.33 to 2.36 Å and at least 9 O at 2.70 to 2.91 Å."}, "C": {"r2SCAN_energy_eV": 0.23, "is": "Cl on a site of O, with a displaced O atom 3.0 Å from it. Nearest to the guest are 3 Ti at 2.31 to 2.33 Å and 8 O at 2.71 to 2.85 Å."}, "D": {"r2SCAN_energy_eV": 0.52, "is": "Cl between the sites, with a displaced Ti atom 2.9 Å from it. Nearest to the guest are 1 O at 1.71 Å and 1 O at 2.01 Å."}, "E": {"r2SCAN_energy_eV": 0.74, "is": "Cl between the sites. Nearest to the guest are 1 O at 1.72 Å and 1 O at 2.09 Å."}, "F": {"r2SCAN_energy_eV": 0.84, "is": "Cl 0.9 Å from a site of O. Nearest to the guest are 1 O at 1.66 Å."}}, "hops": [{"hop": 1, "between": ["D", "F"], "largest_moves": "Ti by 1.4 Å and Cl by 0.6 Å", "r2SCAN_energies_along_it_eV": [0.52, 0.6, 0.75, 0.88, 0.84]}, {"hop": 2, "between": ["E", "F"], "largest_moves": "O by 0.6 Å and Cl by 0.5 Å", "r2SCAN_energies_along_it_eV": [0.74, 0.85, 0.89, 0.87, 0.83]}, {"hop": 3, "between": ["D", "D"], "largest_moves": "Cl by 1.5 Å", "r2SCAN_energies_along_it_eV": [0.52, 0.94, 1.0, 0.94, 0.76, 0.52], "is_the_highest": true}], "a_sequence_of_hops_that_repeats": [1, 2, 2, 1, 3], "at_the_highest_saddle": "Nearest to the guest are 2 O at 1.84 Å.", "r2SCAN_top_of_the_lowest_path_found_that_passes_through_A_as_relaxed_eV": 1.2}, "r2SCAN_as_relaxed_by_sites_in_the_supercell_eV": {"72": 0.79, "270": 1.0, "72, for the larger cell's form and saddle": 0.8}, "structures": {"about": "The cells are the host's r²SCAN ones. The atoms are those within 4.5 Å of the guest, in Å from it, as r²SCAN relaxed them. The saddle needn't lie beside the lowest form.", "space_group": "P4_2/mnm (136)", "conventional_cell_ang": [[4.597, 0.0, 0.0], [0.0, 4.597, 0.0], [0.0, 0.0, 2.953]], "supercell_ang": [[13.791, 0.0, 0.0], [0.0, 13.791, 0.0], [0.0, 0.0, 14.767]], "lowest_form": ["Cl 0.00 0.00 0.00", "Ti -1.95 1.25 0.12", "Ti 1.05 -1.37 1.60", "Ti 1.02 -1.36 -1.66", "O 0.08 1.79 -1.95", "O 1.81 -2.02 -0.01", "O -0.66 2.17 1.52", "O 2.36 0.22 1.50", "O -2.34 0.35 -1.49", "O 2.35 0.25 -1.54", "O -0.89 2.48 -1.17", "O -2.40 0.30 1.61", "O 0.03 -0.23 2.95", "O -0.46 -2.53 1.49", "O -0.45 -2.56 -1.48", "O -0.01 -0.37 -2.99", "O 1.73 2.56 0.02", "Ti 3.16 1.12 -0.03", "O -2.78 -1.98 0.01", "Ti -1.29 1.15 2.99", "Ti -1.50 1.24 -3.00", "Ti -1.44 -3.44 -0.01", "Ti 0.79 3.44 1.45", "Ti 0.88 3.52 -1.48", "O -3.01 2.67 0.03", "O 1.83 -2.05 3.07", "O 1.86 -2.06 -3.09", "Ti -3.75 -1.17 -1.48", "Ti -3.79 -1.19 1.50", "O 1.76 2.57 2.94", "Ti 3.15 1.19 2.93", "O 0.06 4.50 0.04"], "highest_saddle": ["Cl 0.00 0.00 0.00", "O -0.24 0.15 -1.82", "O -0.25 0.15 1.82", "O 2.43 0.51 -0.04", "O -0.88 -2.42 -0.05", "O -0.82 2.49 -0.05", "Ti -1.71 1.48 1.38", "Ti 0.90 -2.52 -0.04", "O -2.63 0.63 -0.06", "Ti -1.73 1.54 -1.63", "O 1.65 -1.89 1.50", "O 1.64 -1.88 -1.57", "Ti 0.80 -0.88 2.94", "Ti 0.76 -0.86 -3.00", "O 1.58 2.78 1.42", "O 1.58 2.78 -1.51", "Ti 3.03 1.41 1.40", "Ti 3.02 1.41 -1.49", "O 2.19 0.48 2.92", "O 2.18 0.49 -3.01", "O -0.70 -2.30 2.89", "O -3.00 -1.76 1.43", "Ti 0.63 3.72 -0.05", "O -3.01 -1.77 -1.53", "O -0.71 -2.29 -2.98", "O -0.74 2.41 2.93", "O -2.54 0.59 2.92", "O -0.75 2.40 -3.03", "Ti -1.80 -3.23 1.49", "O -2.54 0.59 -3.02", "Ti -1.80 -3.24 -1.57", "Ti -3.95 -0.83 -0.05", "O -3.01 2.86 1.45", "O -0.16 0.03 4.41", "O -3.03 2.88 -1.55", "O -0.17 0.03 -4.48", "O 2.11 -3.97 -0.04"]}, "warnings_in_any_run_including_those_set_aside": {"cutoff_below_recommended": "The cutoff of 420 eV is below the recommended 500 eV.", "changed_orbitals": "An atom's p, d or f electrons moved to other orbitals or atoms between two SCF runs.", "barrier_in_doubt": "The path is highest at an end point, so it has no barrier, to the accuracy of force_tolerance.", "neb_end_point": "The last end point has a residual force of 0.0661 eV/Å, so the barrier from this end point is underestimated.", "lost_moment": "An atom or the cell lost its initial magnetic moment.", "no_starting_moments": "The calculation may have missed a lower-energy magnetic state."}, "run_times": ["a first look at one charge, with several r²SCAN relaxations side by side, in our DFT code (73 atoms): 123 s on 16 vCPUs (AMD EPYC).", "a stretch of the search, which is many r²SCAN relaxations and elastic bands, in our DFT code, 7 runs (73 to 271 atoms): 2,446 to 6,665 s each on 16 vCPUs (AMD EPYC).", "r²SCAN single point, in our DFT code, 2 runs (73 atoms): 13 to 19 s each on 16 vCPUs (AMD EPYC).", "r²SCAN single point, at the higher cutoff and on the finer mesh, in our DFT code, 8 runs (271 atoms): 306 to 393 s each on 16 vCPUs (AMD EPYC).", "relaxations in r²SCAN and then in HSE06, in our DFT code, 2 runs (73 atoms): 74 to 93 s each on 16 vCPUs (AMD EPYC).", "elastic bands in r²SCAN and then in HSE06, with their ends' relaxations, in our DFT code, 6 runs (73 atoms): 294 to 434 s each on 16 vCPUs (AMD EPYC).", "HSE06 single point, in our DFT code (73 atoms): 40 s on 16 vCPUs (AMD EPYC).", "r²SCAN single points that test a closed shell against spin-polarised states, in our DFT code, 2 runs (73 to 271 atoms): 39 to 787 s each on 16 vCPUs (AMD EPYC).", "r²SCAN and HSE06 single points that test a closed shell against spin-polarised states, in our DFT code (73 atoms): 172 s on 16 vCPUs (AMD EPYC)."]}